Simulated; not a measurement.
{"property": "XPS core-level shifts at a defect", "host": "fluorite CaF₂", "formula": "CaF2", "space_group": "Fm-3m", "defect": "La on a site of Ca next to an interstitial F", "symbol": "La_Ca–F_i(0)", "charge": 0, "series": ["Core-level shifts of the host's atoms around a guest on a site of Ca next to an interstitial F in fluorite CaF₂"], "method": "Every value is calculated by DFT, and not measured, in the plane-wave PAW program VASP 6.6.1. The cell has 120 sites, on a lattice from r²SCAN in our DFT code, with one mean-value k-point, a cutoff of 410 eV and the PAW files Ca_sv, F and La. The start is the lowest state of this charge in an earlier search of many sites, shapes and spins, in r²SCAN and HSE06. Its relaxation is in the meta-GGA r²SCAN, as a closed shell. That state's bonds, charges and core levels are used to choose at most three atoms, within 5.5 Å of the defect. On that structure, r²SCAN, the screened hybrid HSE06 and the GGA PBEsol give each one's binding energy as the difference of two total energies (ΔSCF), without and with a whole core hole. Its electron leaves the cell, the valence electrons relax, and the atoms and the other core electrons are held. The hole has no spin, and there is no spin–orbit coupling. Such an energy holds a constant of the PAW file, so only its shift is given, from a reference in the same supercell. Our own code aligns each cell with the perfect one by its far atoms' core levels, and takes out the potential of a charged defect's images, as Kumagai and Oba's point charges (Phys. Rev. B 89, 195205) in the crystal's calculated static permittivity. Bader charges are from critic2, with the smooth valence density summed in the whole density's basins, so they can differ from all-electron ones. The warm-ups start from neutral atoms' density, which in a charged cell draws a harmless warning from VASP's mixer (BRMIX).", "definitions": "A positive shift is to a higher binding energy. It's that between two peaks of one sample, with one Fermi level, in the limit of few defects. A defect that moves the Fermi level also moves all the peaks together, which isn't counted. A charged defect's own potential is counted, with no screening by free carriers or by a nearby defect of the other sign. The initial-state part is from the Kohn–Sham core level in the ground state, and the screening part is the rest, which is negative where the electrons screen the hole better than at the reference. The final state is the one that an SCF with a closed shell reached, and there are no satellites, widths or intensities. Few atoms lie beside a dilute defect, so a shift doesn't show that its peak could be seen. A small v is a vacancy.", "lab_check": "This method missed its lab check, whose mark was a mean miss of 25%. On 36 shifts of a host's atom with one or two known bonds changed, r²SCAN's mean miss was 0.63 eV, or 56% of the measured shifts' mean size (59% in HSE06 and 52% in PBEsol). Of the 34 that were measured at 0.3 eV or more, it gave 33 the right sign and 1 almost no shift, but it gave the smaller shift of Si–H in silicon the wrong sign. All are lines of O, C, Si, Ge or As, so no metal's line was checked, and none was measured at a lone defect in a bulk crystal. They are of the same bond at a surface, at an interface or in a film, where its strain, screening and charge differ. Our shift was too large in 13 of the 14 where our defect was charged (mostly O–H), and too small in 15 of the 22 where it was neutral. On 6 shifts between two forms of a guest, mostly in heavily doped or implanted samples, r²SCAN's mean miss was 2.55 eV (89%), with every sign right. Most of that miss is from two shifts in SiO₂ between forms of opposite charge, which it made about 2.5 times too large.", "known_error": "In our tests in r²SCAN, a cell about twice as large moved 35 shifts at 16 charged defects by a mean 0.02 eV (1.5% of their mean size) and at most 0.08, and 12 shifts at 6 neutral ones by a mean 0.04 eV (6%) and at most 0.15, at a deep defect in silicon. A cutoff of 600 eV with harder PAW files for the light elements moved 20 shifts by a mean 0.01 eV (0.7%). Like atoms' core levels in the perfect cells differ by up to 0.04 eV, and mostly by under 0.01, so a shift of under 0.1 eV means little. Searching 61 defects again, with three times the random moves, found a lower state at 7 of their 183 stable charges (4%).", "notes": ["A list of an atom's neighbours stops at twelve or fourteen, and may skip mere contacts, so more atoms can lie within its range of lengths.", "La's own line isn't given, as charge that falls into its 4f shell splits that line."], "lines": [{"line": "F 1s", "atom": "F2", "which": "part of the defect itself, on no site of F's own or sharing one", "neighbours_in_r²SCAN": "1 La at 2.42 Å, 8 F at 2.46 to 2.57 Å and 5 Ca at 2.67 to 2.80 Å", "Bader_charge_in_r²SCAN_e": -0.82, "against": "the line of F in the perfect crystal", "shift_eV": {"r²SCAN": -1.32, "HSE06": -1.36, "PBEsol": -1.26}, "agreement_between_methods": "The three methods agree on the sign. They span 0.10 eV, or 8% of their mean size.", "parts_in_r²SCAN_eV": {"initial_state": -1.04, "screening": -0.28}, "alignment_and_images_included_in_r²SCAN_eV": 0.19, "reference_sites_in_r²SCAN": [{"neighbours": "4 Ca at 2.35 Å", "Bader_charge_e": -0.85}]}, {"line": "F 1s", "atom": "F10", "which": "of the F at and around the defect, the one with the largest positive initial-state shift, which is on or near a site of its own, 2.5 Å from the nearest part of the defect", "neighbours_in_r²SCAN": "3 Ca at 2.38 to 2.42 Å and 1 La at 2.46 Å", "Bader_charge_in_r²SCAN_e": -0.84, "against": "the line of F in the perfect crystal", "shift_eV": {"r²SCAN": 0.28, "HSE06": 0.3, "PBEsol": 0.26}, "agreement_between_methods": "The three methods agree on the sign. They span 0.04 eV, or 14% of their mean size.", "parts_in_r²SCAN_eV": {"initial_state": 0.43, "screening": -0.15}, "alignment_and_images_included_in_r²SCAN_eV": 0.19, "reference_sites_in_r²SCAN": [{"neighbours": "4 Ca at 2.35 Å", "Bader_charge_e": -0.85}]}, {"line": "Ca 2p", "atom": "Ca15", "which": "of the Ca at and around the defect, the one with the largest initial-state shift, which is on or near a site of its own, 2.7 Å from the nearest part of the defect", "neighbours_in_r²SCAN": "9 F at 2.34 to 2.67 Å", "Bader_charge_in_r²SCAN_e": 1.7, "against": "the line of Ca in the perfect crystal", "shift_eV": {"r²SCAN": 0.15, "HSE06": 0.15, "PBEsol": 0.13}, "agreement_between_methods": "The three methods agree on the sign. They span 0.02 eV, or 14% of their mean size.", "parts_in_r²SCAN_eV": {"initial_state": 0.19, "screening": -0.04}, "alignment_and_images_included_in_r²SCAN_eV": 0.19, "reference_sites_in_r²SCAN": [{"neighbours": "8 F at 2.35 Å", "Bader_charge_e": 1.69}]}], "structure_in_r²SCAN": {"shape": "One La lies on an 8-fold site of Ca, with 9 F at 2.40 to 2.46 Å. One F lies between the sites, with 1 La at 2.42 Å, 8 F at 2.46 to 2.57 Å and 3 Ca at 2.67 Å. Those two atoms are 2.42 Å apart.", "largest_force_eV_per_Å": 0.03, "nearest_and_most_shifted_atoms": {"columns": "atom, x, y and z (Å from the defect's middle), Bader charge (e), and initial-state shift (eV; Ca 2p and F 1s) from its own site in the perfect crystal, or for one of the defect's own atoms from its reference", "rows": ["La1 -0.001 -0.001 -1.208 +2.35 –", "F2 0.001 0.001 1.208 -0.82 -1.04", "F3 -1.497 -1.495 -0.063 -0.82 +0.42", "F4 -1.497 1.493 -0.062 -0.82 +0.42", "F5 1.493 1.495 -0.062 -0.82 +0.42", "F6 1.495 -1.495 -0.062 -0.82 +0.42", "F7 1.364 -1.362 -2.725 -0.84 +0.42", "F8 -1.369 1.363 -2.722 -0.84 +0.43", "F9 1.360 1.368 -2.724 -0.84 +0.42", "F10 -1.367 -1.369 -2.723 -0.84 +0.43", "F11 1.418 -1.424 2.797 -0.84 -0.08", "F12 -1.429 1.424 2.790 -0.84 -0.09", "F13 -1.427 -1.424 2.791 -0.84 -0.09", "F14 1.422 1.426 2.799 -0.84 -0.11", "Ca15 2.660 0.002 1.409 +1.70 +0.19", "Ca16 0.000 2.665 1.406 +1.70 +0.18"]}, "primitive_cell_Å": ["2.7193 -2.7193 0.0000", "-2.7193 0.0000 -2.7193", "2.7193 2.7193 0.0000"], "supercell_matrix": [[-4, -3, -1], [-2, 2, 1], [-2, -3, -4]], "nearest_image_Å": 12.8}, "run_times": ["r²SCAN relaxation in VASP, with core levels and a triplet's single point (121 atoms): 789 s on 16 vCPUs (AMD EPYC).", "r²SCAN relaxation of the perfect cell in VASP, with core levels (120 atoms): 213 s on 16 vCPUs (AMD EPYC).", "r²SCAN single point in VASP, and its Bader charges in critic2, 2 runs (120 to 121 atoms): 225 to 357 s each on 16 vCPUs (Intel Xeon).", "r²SCAN single points without a core hole and with each, in VASP, from a semilocal warm-up, 3 runs (120 to 121 atoms): 444 to 1,062 s each on 16 vCPUs (AMD EPYC, Intel Xeon).", "HSE06 single point without a core hole, in VASP, from a semilocal warm-up, 2 runs (120 to 121 atoms): 981 to 1,185 s each on 16 vCPUs (AMD EPYC).", "HSE06 single point with a core hole, in VASP, from a semilocal warm-up, 5 runs (120 to 121 atoms): 547 to 1,346 s each on 16 vCPUs (AMD EPYC, Intel Xeon).", "PBEsol single points without a core hole and with each, in VASP, from a semilocal warm-up, 3 runs (120 to 121 atoms): 162 to 422 s each on 16 vCPUs (AMD EPYC, Intel Xeon).", "PBEsol single point without a core hole, in VASP, from a semilocal warm-up (120 atoms): 163 s on 16 vCPUs (AMD EPYC)."]}